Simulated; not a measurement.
{"formula": "WSe2", "space_group": "P6_3/mmc", "property": "point defect", "of": {"defect": "interstitial F"}, "method": {"name": "r²SCAN+rVV10 supercell at one k-point, searched from several starting structures in PBEsol, corrected for its size, and set against HSE06's band edges, with the energies of the states that are stable or nearly so from a larger supercell of 114 atoms", "program": "VASP 6.6.1, with our DFT code for the band edges and the permittivity, and pydefect 0.10.1 for the correction", "known_error": "This sort of defect wasn't checked systematically, but donors' levels deeper than 0.1 eV were 0.4 eV from measured ones on average, and anion vacancies' 0.6 eV; formation energies were 0.5 eV off for Schottky and Frenkel pairs, nearly all in halides, and a like calculation of neutral oxygen vacancies was 0.8 eV off; those tests had no larger supercell."}, "notes": ["Charges from +1 to −1 were calculated, in a supercell of 54 atoms whose images lie 9.9 Å apart. There, at one mean-value k-point, away from Γ, VASP relaxed eleven defect structures with PBEsol, and then, with r²SCAN+rVV10, the best at each charge that the defect held. A relaxation stops, often at its first step in the second functional, once it is predicted to gain under 4 meV more in the first or 8 meV in the second, and that gain is counted. One that runs out of steps may have up to 50 meV left. The size correction (after Kumagai and Oba) uses a static permittivity of 6.4 to 14.6 by axis.", "F₂ is taken as no richer than at 1000 K and 1 bar, and all else is at 0 K.", "Only its likeliest places were calculated, so a lower one may have been missed. Only the nearest neighbours are listed, so longer bonds may be left out.", "The remaining notes are on the crystal's structure and ground state.", "The gap in r²SCAN+rVV10 is typically 20 to 30% too narrow, by our tests."], "values": {"host_band_gap_eV": 1.5, "stable_charges": [0, -1], "transition_levels": [{"charges": "0/-1", "above_valence_band_eV": 0.09, "below_conduction_band_eV": 1.41, "kind": "shallow acceptor"}], "formation_energy_with_fermi_level_at_valence_band_top_eV": {"+1": 2.73, "0": 2.25, "-1": 2.34}, "formation_energy_with_fermi_level_in_mid_gap_eV": 1.59, "growth_for_these_energies": {"favours_the_defect": "most", "chemical_potentials_from_elements_at_0_K_eV": {"F": -3.08}, "in_equilibrium_with": ["elemental Se", "solid WF₆ from the Materials Project"]}}, "structure": {"cell": {"a": 3.3, "c": 13.149}, "sites": [["W", "2c", "1/3", "2/3", 0.25], ["Se", "4f", "1/3", "2/3", 0.6233]], "relaxed_in": "r²SCAN+rVV10", "starting_structure": "a measured one from the Crystallography Open Database"}, "ground_state": {"method": "r²SCAN+rVV10", "program": "our DFT code", "energy_above_hull_meV_per_atom": 0, "magnetic_order": "none"}, "notes_on_the_results": {"notes": ["Aligned by the mean electrostatic potential, HSE06's valence-band top lies 0.18 eV below r²SCAN+rVV10's, and its conduction-band bottom 0.20 eV above r²SCAN+rVV10's, whose gap is 1.12 eV with the supercell's settings. These values leave out spin–orbit coupling, which narrows the ground state's gap by 0.08 eV. Unless it is said below, a deep level stays put while those edges move, so its depth changes by that edge's shift.", "With r²SCAN+rVV10, VASP also relaxed the states that are stable or nearly so in a larger supercell, of 114 atoms whose images lie 14.4 Å apart, and corrected them likewise. That changed their energies by +0.06 eV at −1. The results include those changes, while the structures and any other state's energy are the first cell's. Counting from the valence-band top, the first cell alone gave (0/−1) shallow, about 0.093 eV from the valence-band top by a hydrogen-like model.", "The level (0/−1) is shallow: no deeper state of its hole was found by a search that began in PBEsol, and a hydrogen-like model with a calculated band mass of 0.84 free-electron masses binds it by roughly 0.093 eV. No positive state was found to be stable in the gap (though the crossing (+1/−1) lies only 0.20 eV inside the valence band).", "At a charge of −1, it has 6 Se at 2.54 to 2.58 Å.", "At a charge of +1 it or the atoms near it can rearrange, but the best such structure that was found misses being stable by 0.49 eV where it comes nearest: it has 1 Se at 1.80 Å.", "From its element at 0 K, whatever else that would form, it costs 3.08 eV less.", "The functionals r²SCAN+rVV10, HSE06 and DD-RSH-CAM agree that this defect can turn negative (an acceptor level), and that it is stable at a charge of 0 and −1. A level counts here however deep it is, and needn't dope the crystal. The one level that can be compared is (0/−1): r²SCAN+rVV10, HSE06 and DD-RSH-CAM make it shallow by the same hydrogen-like model, and differ by under 1% of the gap. These results aren't independent: each hybrid starts from r²SCAN+rVV10's structures and spins and tries no other charge, and r²SCAN+rVV10 takes HSE06's band edges.", "Across a series of dopants between the atoms in this crystal, r²SCAN+rVV10, HSE06 and DD-RSH-CAM mostly agree on the trend of the levels that all three give as values. Among 8 dopants, 18 pairs of those levels have the same charges and lie at least 5% of the gap apart in some functional, and all three put 17 of these pairs in the same order. That leaves out any level that one of them doesn't settle, on which they may agree less. On whether a dopant can turn positive, negative, both or neither anywhere in the gap, they agree for 10 of the 11 whose stable charges all three give."]}, "run_times": {"this_property": ["Our DFT code, r²SCAN single point, 2 runs (6 atoms): 4 s (363 k-points) and 6 s (98 k-points) on 4 vCPUs.", "Our DFT code, r²SCAN single point with band energies, 3 runs (6 atoms): from 4 s (98 k-points, bands at 27 k-points) to 15 s (243 k-points, bands at 4 k-points) on 4 vCPUs, summing to 28 s.", "Our DFT code, HSE06 single point with band energies (6 atoms, 128 k-points, bands at 3 k-points): 21 s on 16 vCPUs (AMD EPYC).", "Our DFT code, r²SCAN DFPT Γ-point phonons, permittivity and Born charges with their ground state (6 atoms, 128 k-points, further k-points of its own for the field's response): 44 s on 4 vCPUs (AMD EPYC 9R45).", "pydefect, finite-size charge corrections, 12 runs: 2 to 3 s each on 4 vCPUs, summing to 28 s.", "Its runs, timed or not, include those on the perfect crystal, and any on an element, but not those behind its hull of competing phases."]}}